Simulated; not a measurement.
{"formula": "Ba9Sr2Ca", "space_group": "P4/mmm", "property": "magnetic ground state among collinear orders", "method": {"name": "r²SCAN", "program": "dft", "known_error": "On metals with no moment on V to Ni or in an f shell in our tests, it told rightly whether a magnet has a net moment or is an antiferromagnet in 4 of 7, gave moments to 7 of 18 that have no magnetic order, and made weak magnets' moments several times too large. Its competing phases and elements may have used any of our builds. Put on one zero, their energies agreed within 0.13 meV per atom in nine of ten, but about one magnetic run in fifty ended in another state."}, "notes": ["The moments are spins alone, and a site's is that within a sphere whose radius is about 0.4 of its atom's shortest bond.", "A label such as Ba2 counts that element's sites, in the structure's order.", "The polarisation is averaged over about 0.1 eV."], "caution": "Some of these results are doubtful; see the notes after them.", "structure": {"cell": {"a": 7.017, "c": 15.46}, "sites": [["Ba", "1a", 0, 0, 0], ["Ba", "2e", 0, 0.5, 0.5], ["Ba", "2g", 0, 0, 0.3317], ["Ba", "4i", 0, 0.5, 0.1619], ["Sr", "2h", 0.5, 0.5, 0.3309], ["Ca", "1c", 0.5, 0.5, 0]], "relaxed_in": "r²SCAN", "starting_structure": "a calculated one from the Alexandria database"}, "values": {"magnetic_order": "ferromagnetic", "kind_of_order_is_decided_in_this_method": true, "net_moment_μB_per_formula_unit": 0.65, "magnetisation_T": 0.01, "site_moments_μB": {"Ba2": 0.03, "Sr": 0.03, "Ca": 0.05}, "spin_polarisation_at_fermi_level_percent": 22, "list_of_orders": [{"order": "parallel spins", "energy_meV_per_magnetic_atom": 0}, {"order": "parallel spins with another filling of the orbitals", "energy_meV_per_magnetic_atom": 6.0}, {"order": "no moments", "energy_meV_per_magnetic_atom": 24}]}, "ground_state": {"method": "r²SCAN", "program": "dft", "energy_above_hull_meV_per_atom": 13}, "notes_on_the_results": {"notes": ["By their coarse meshes of k-points, the list's energies can be several meV off.", "DFT often gives a metal weak moments that the real one lacks, so this one's may not be real.", "This is the lowest state found from 11 collinear starts. The list's distances and energies, per magnetic atom, are from rougher runs with fewer k-points, on the structure relaxed from parallel spins. With the two compared states relaxed and with the full k-points, the best other state lies 18.3 meV per magnetic atom higher. The atoms that count as magnetic here are 8/9 of the Ba, all of the Sr and all of the Ca."]}}